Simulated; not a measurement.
{"formula": "NiCu3", "space_group": "C2/m", "property": "electric field gradients and quadrupole couplings", "method": {"name": "r²SCAN", "program": "our DFT code", "known_error": "In our tests on 74 crystals, 83 quadrupole couplings of various elements lay typically 10% from the measured ones, and within 25% four times in five, though small ones can be far off."}, "notes": ["The gradients are for atoms at rest. Vzz is the tensor's principal value of largest size. A coupling is the size of eQVzz/h, for the isotope's tabulated quadrupole moment Q (Stone, IAEA, INDC(NDS)-0833, 2021). A site's number counts its element's sites in the structure's order.", "The gradient at Ni is less sure than the known error says. In our repeats of gradients over 0.3 × 10²¹ V/m² that passed our other checks, our DFT code's and VASP's sizes differed by over a quarter at 17 of 48 sites of Ni and 12 of 44 of Ir, against 4% of all others."], "caution": "Some of these results are doubtful; see the notes after them.", "values": {"sites": {"Ni": {"Vzz_1e21_V_per_m2": 0.6, "asymmetry": 0.64, "isotope": "61Ni", "quadrupole_coupling_size_MHz": 2.33, "highest_NQR_line_MHz": 1.24}, "Cu1": {"Vzz_1e21_V_per_m2": -0.87, "asymmetry": 0.35, "Vzz_axis": "along c", "isotope": "63Cu", "quadrupole_coupling_size_MHz": 4.65, "highest_NQR_line_MHz": 2.37}, "Cu2": {"Vzz_1e21_V_per_m2": -0.54, "asymmetry": 0.06, "Vzz_axis": "at 38° to its shortest bond (to Ni)", "isotope": "63Cu", "quadrupole_coupling_size_MHz": 2.86, "highest_NQR_line_MHz": 1.43}}}, "structure": {"cell": {"a": 8.308, "b": 2.51, "c": 4.335, "beta": 100.17}, "sites": [["Ni", "2a", 0, 0, 0], ["Cu", "2d", 0, 0.5, 0.5], ["Cu", "4i", 0.2516, 0, 0.7526]], "relaxed_in": "r²SCAN", "starting_structure": "a calculated one from the Alexandria database"}, "ground_state": {"method": "r²SCAN", "program": "our DFT code", "energy_above_hull_meV_per_atom": 26, "magnetic_order": "none"}, "notes_on_the_results": {"notes": ["By Löwdin's projections, Cu1's d orbitals hold 9.77 electrons, and dxy + dx²−y² − (dxz + dyz)/2 − dz² is +0.02, with z along the axis of Vzz; Cu2's d orbitals hold 9.79 electrons, and dxy + dx²−y² − (dxz + dyz)/2 − dz² is +0.01, with z along the axis of Vzz. These counts move charge from anions to cations, so they compare only between sites with like neighbours, and to about 0.03 electron. A positive imbalance makes Vzz more positive, but uneven p orbitals, which aren't counted, often outweigh it.", "At Ni, a coarser mesh of k-points may change the gradient by up to a quarter, or by 0.04 × 10²¹ V/m² where it is small."]}, "run_times": {"this_property": ["Our DFT code, r²SCAN single point with electric field gradients, 2 runs (4 atoms): 20 s (8,192 k-points) and 47 s (21,296 k-points) on 16 vCPUs (AMD EPYC).", "Our DFT code, r²SCAN single point (4 atoms, 5,184 k-points): 23 s on 16 vCPUs (AMD EPYC).", "Together these used 24 vCPU-minutes."]}}